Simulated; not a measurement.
{"material": "Zr₅Ge₃ on GaAs(001)", "family": "metallic compounds on III–V and II–VI semiconductors", "design": {"semiconductor": "GaAs", "face": "(001)", "contact": "Zr5Ge3"}, "name": "Zr₅Ge₃ on GaAs(001)", "semiconductor": "GaAs", "semiconductor_face": "(001)", "contact": "Zr5Ge3", "contact_structure": "Mn₅Si₃ type", "contact_space_group": "P6_3/mcm", "spin": "none, so any magnetic order is left out", "terminating_element": null, "segregated_element": null, "method": "Periodic cells of alternating semiconductor and contact, each with two interfaces and its own orientation of the contact, which takes the strain. The learned potential PET-MAD chose each cell's endings and arrangement. Our DFT code then relaxed all but the semiconductor's middle in r²SCAN (PAW, 480 eV). A barrier joins r²SCAN's Fermi level to the bulk's HSE06 band edges through the electrostatic potential in that middle, with spin–orbit coupling in the valence edge. It and the interface energy are means of the cell's two interfaces. The interface energy is against the bulk semiconductor and the strained contact, whose strain energy is the learned potential's, at the chemical potentials given, which are in the middle of any range that is left free, and against the pure element for any added atoms. That with no reservoir has each cell at the potentials that favour it least, of those that the two crystals allow. A relaxation has settled once its forces are under 0.12 eV/Å and the next step promises under 0.03 eV, or once they are under 0.35 eV/Å and two steps have gained under 0.03 eV.", "check_against_measurements": {"summary": "This method failed its comparison with measurements on such contacts. Against 47 published barriers of cleanly laid contacts on III–V crystals, nearly all pure metals and two on an antimony-covered face, it was 0.30 eV off (root mean square), and 0.19 eV too low on average. The difference between two contacts on one crystal was 0.22 eV off, which is worse than the 0.17 eV of predicting none, though the difference between two semiconductors under one metal did beat that. These compounds, the ordered alloys and interface energies are unchecked. So these values are this method's, and aren't known to be a real contact's.", "properties": {}}, "notes": ["with one cell, the barrier is that of the arrangement found, and another search could give a different one", "arsenic's chemical potential is against its layers as r²SCAN relaxed them, which lie much further apart than in grey arsenic", "every interface is clean and at 0 K; the search lets the outer 3 to 4 Å of each crystal mix, which for a reactive metal can take up most or all of the contact, as that may be only 11 Å thick", "the search is short and can miss the lowest arrangement, and the barriers have no image lowering or band bending", "the k-mesh is shifted to leave out the zone's centre, so states at a band's very edge aren't sampled; a negative barrier means that the Fermi level lies in the band, and its size is rough", "VASP supplied the band edges' small steps from the k-mesh to the true extrema, and the spin–orbit shift"], "caution": "Some of these results are doubtful; see the notes after them.", "electron_barrier_eV": 0.65, "hole_barrier_eV": 0.58, "hse06_band_gap_eV": 1.23, "interface_energy_J_per_m2": 0.11, "interface_energy_with_no_reservoir_J_per_m2": 0.57, "values_are": "means over the cells", "cells_without_a_result": 0, "barrier_standard_error_eV": 0.14, "barrier_standard_error_is": "from the 0.14 eV by which such a contact's cells usually scatter", "chemical_potentials_against_the_elements_eV": {"Ga": -0.45, "As": -0.45, "Zr": -0.71, "Ge": -1.18}, "cells": [{"contact_face": "(10-10)", "contact_strains_percent": [5.2, 1.0], "area_angstrom2": 96.5, "formula": "As54Ga48Ge24Zr44", "electron_barrier_eV": 0.65, "hole_barrier_eV": 0.58, "interface_energy_J_per_m2": 0.11, "k_mesh": [6, 2, 1], "largest_force_eV_per_angstrom": 0.109, "relaxation_settled": true, "thickest_mixed_layer_angstrom": 0.4, "contact_atoms": 68, "contact_atoms_over_3.6_angstrom_from_the_semiconductors": 42, "structure_from_the_learned_potential": {"lattice_angstrom": [[4.01, 4.01, 0.0], [-12.029, 12.029, 0.0], [-2.302, -1.572, 38.154]], "species": ["Ge", "Ge", "Ge", "Ge", "Zr", "Zr", "Zr", "Zr", "Zr", "Zr", "Zr", "Zr", "As", "Ge", "As", "Zr", "Zr", "As", "Zr", "Zr", "As", "As", "As", "As", "Ga", "Ga", "Ga", "Ga", "Ga", "Ga", "As", "As", "As", "As", "As", "As", "Ga", "Ga", "Ga", "Ga", "Ga", "Ga", "As", "As", "As", "As", "As", "As", "Ga", "Ga", "Ga", "Ga", "Ga", "Ga", "As", "As", "As", "As", "As", "As", "Ga", "Ga", "Ga", "Ga", "Ga", "Ga", "As", "As", "As", "As", "As", "As", "Ga", "Ga", "Ga", "Ga", "Ga", "Ga", "As", "As", "As", "As", "As", "As", "Ga", "Ga", "Ga", "Ga", "Ga", "Ga", "As", "As", "As", "As", "As", "As", "Ga", "Ga", "Ga", "Ga", "Ga", "Ga", "As", "As", "As", "As", "As", "As", "Ga", "Ga", "Ga", "Ga", "Ga", "Ga", "As", "As", "As", "As", "Zr", "Zr", "Ge", "Zr", "Zr", "Ge", "Ge", "As", "Zr", "Zr", "Zr", "Zr", "Zr", "Zr", "Zr", "Zr", "Ge", "Ge", "Ge", "Ge", "Ge", "Ge", "Ge", "Ge", "Zr", "Zr", "Zr", "Zr", "Zr", "Zr", "Zr", "Zr", "Ge", "Ge", "Zr", "Zr", "Ge", "Ge", "Zr", "Zr", "Zr", "Zr", "Zr", "Zr", "Zr", "Zr", "Zr", "Zr", "Ge", "Ge", "Ge", "Ge"], "cartesian_positions_angstrom": [[-8.54, 10.825, -14.973], [-2.921, 9.225, -14.945], [3.094, 3.217, -14.883], [-2.508, 4.812, -14.853], [-5.734, 10.019, -14.646], [-7.738, 8.014, -14.637], [-1.684, 1.999, -14.516], [0.308, 4.006, -14.465], [-6.986, 13.27, -14.01], [-0.983, 7.288, -13.906], [-10.495, 12.784, -13.925], [-4.485, 6.756, -13.921], [-5.414, 11.699, -12.409], [0.645, 5.735, -12.325], [-6.094, 8.369, -12.358], [-8.102, 10.358, -12.29], [-3.441, 9.687, -12.244], [-0.048, 2.35, -12.121], [-2.09, 4.367, -12.124], [2.651, 3.66, -12.132], [-10.787, 10.977, -11.809], [-8.67, 12.982, -11.778], [-2.746, 7.057, -11.712], [-4.737, 5.051, -11.702], [-5.307, 9.949, -9.997], [1.768, 1.854, -9.98], [0.941, 6.001, -9.906], [-9.262, 10.003, -9.817], [-2.38, 9.98, -9.705], [-1.531, 6.156, -9.598], [2.009, 4.019, -8.748], [-2.097, 3.95, -8.659], [-5.997, 11.973, -8.624], [-5.964, 8.047, -8.495], [-10.049, 11.972, -8.476], [-2.037, 8.069, -8.244], [-0.02, 3.935, -7.243], [-4.032, 12.055, -7.125], [-7.983, 12.064, -7.115], [3.971, 4.009, -7.116], [-3.975, 4.034, -7.025], [-4.081, 7.994, -6.954], [-8.021, 10.043, -5.69], [-8.024, 14.05, -5.685], [-3.999, 5.992, -5.6], [-4.014, 10.063, -5.654], [-0.014, 2.009, -5.711], [0.013, 5.946, -5.732], [-6.015, 6.015, -4.253], [-6.015, 10.024, -4.253], [-2.005, 2.005, -4.253], [-2.005, 6.015, -4.253], [-10.024, 10.024, -4.253], [-10.024, 14.034, -4.253], [-6.015, 8.019, -2.835], [-6.015, 12.029, -2.835], [-2.005, 4.01, -2.835], [-2.005, 8.019, -2.835], [-10.024, 12.029, -2.835], [2.005, 4.01, -2.835], [-4.01, 4.01, -1.418], [-4.01, 8.019, -1.418], [0.0, 0.0, -1.418], [0.0, 4.01, -1.418], [-8.019, 8.019, -1.418], [-8.019, 12.029, -1.418], [-4.01, 6.015, 0.0], [-4.01, 10.024, 0.0], [0.0, 2.005, 0.0], [0.0, 6.015, 0.0], [-8.019, 10.024, 0.0], [-8.019, 14.034, 0.0], [-2.005, 2.005, 1.418], [-2.005, 6.015, 1.418], [-10.024, 10.024, 1.418], [2.005, 2.005, 1.418], [-6.015, 6.015, 1.418], [-6.015, 10.024, 1.418], [-2.005, 4.01, 2.835], [-2.005, 8.019, 2.835], [-10.024, 12.029, 2.835], [2.005, 4.01, 2.835], [-6.015, 8.019, 2.835], [-6.015, 12.029, 2.835], [0.0, 0.0, 4.253], [0.0, 4.01, 4.253], [-8.019, 8.019, 4.253], [-8.019, 12.029, 4.253], [-4.01, 4.01, 4.253], [-4.01, 8.019, 4.253], [0.034, 1.996, 5.705], [0.031, 6.007, 5.629], [-8.026, 10.014, 5.718], [-7.991, 14.028, 5.672], [-4.016, 6.024, 5.61], [-4.075, 10.044, 5.736], [-2.003, 5.989, 6.966], [-5.983, 6.065, 7.026], [1.997, 5.995, 7.086], [-6.028, 13.997, 7.132], [2.084, 2.057, 7.121], [-6.098, 10.032, 7.246], [-1.924, 8.018, 8.267], [-2.022, 4.042, 8.439], [-10.041, 12.02, 8.488], [1.92, 4.041, 8.604], [-6.061, 7.961, 8.656], [-6.064, 12.058, 8.772], [-3.854, 8.581, 9.574], [-0.014, 7.613, 9.758], [-0.025, 0.709, 9.761], [-4.045, 11.054, 9.876], [-0.188, 3.619, 10.002], [-8.205, 11.6, 10.09], [-4.998, 5.428, 11.696], [-9.072, 13.507, 11.727], [-2.983, 7.432, 11.726], [-11.124, 11.382, 11.795], [-6.373, 12.804, 12.063], [-5.653, 8.04, 12.081], [-7.682, 10.094, 12.113], [0.34, 2.013, 12.258], [-0.371, 6.778, 12.292], [-1.626, 4.076, 12.334], [-4.315, 10.792, 12.3], [1.633, 4.781, 12.372], [-3.26, 5.668, 13.904], [-9.287, 11.704, 13.903], [-2.752, 9.2, 13.907], [-8.828, 15.208, 13.979], [-6.032, 10.474, 14.44], [-8.04, 8.484, 14.48], [-2.013, 2.431, 14.621], [0.0, 4.426, 14.645], [-6.831, 13.263, 14.843], [-5.22, 7.656, 14.844], [-0.808, 7.248, 14.952], [0.788, 1.618, 14.961], [-2.197, 4.615, 16.455], [-8.177, 10.625, 16.379], [-3.866, 10.305, 16.381], [2.168, 4.27, 16.479], [-5.033, 5.453, 16.743], [-11.029, 11.439, 16.744], [-3.029, 7.458, 16.742], [-9.021, 13.445, 16.745], [-6.278, 8.706, 17.334], [-0.28, 2.698, 17.434], [0.245, 6.181, 17.442], [-5.768, 12.21, 17.335], [-4.71, 7.138, 19.063], [-10.723, 13.155, 19.078], [-3.417, 9.843, 19.043], [2.61, 3.826, 19.107], [-1.331, 7.768, 19.088], [-7.334, 13.774, 19.06], [-2.632, 5.051, 19.108], [-8.638, 11.066, 19.032], [-5.759, 12.19, 20.708], [0.241, 6.202, 20.811], [-6.288, 8.705, 20.721], [-0.265, 2.704, 20.793], [-5.016, 5.435, 21.411], [-11.048, 11.469, 21.388], [-3.01, 7.441, 21.413], [-9.043, 13.473, 21.39], [-3.844, 10.274, 21.694], [2.168, 4.303, 21.752], [-8.194, 10.625, 21.668], [-2.17, 4.602, 21.772]]}, "structure_relaxed_in_r2scan": {"lattice_angstrom": [[4.01, 4.01, 0.0], [-12.029, 12.029, 0.0], [-2.326, -1.553, 38.18]], "species": ["Ge", "Ge", "Ge", "Ge", "Zr", "Zr", "Zr", "Zr", "Zr", "Zr", "Zr", "Zr", "As", "Ge", "As", "Zr", "Zr", "As", "Zr", "Zr", "As", "As", "As", "As", "Ga", "Ga", "Ga", "Ga", "Ga", "Ga", "As", "As", "As", "As", "As", "As", "Ga", "Ga", "Ga", "Ga", "Ga", "Ga", "As", "As", "As", "As", "As", "As", "Ga", "Ga", "Ga", "Ga", "Ga", "Ga", "As", "As", "As", "As", "As", "As", "Ga", "Ga", "Ga", "Ga", "Ga", "Ga", "As", "As", "As", "As", "As", "As", "Ga", "Ga", "Ga", "Ga", "Ga", "Ga", "As", "As", "As", "As", "As", "As", "Ga", "Ga", "Ga", "Ga", "Ga", "Ga", "As", "As", "As", "As", "As", "As", "Ga", "Ga", "Ga", "Ga", "Ga", "Ga", "As", "As", "As", "As", "As", "As", "Ga", "Ga", "Ga", "Ga", "Ga", "Ga", "As", "As", "As", "As", "Zr", "Zr", "Ge", "Zr", "Zr", "Ge", "Ge", "As", "Zr", "Zr", "Zr", "Zr", "Zr", "Zr", "Zr", "Zr", "Ge", "Ge", "Ge", "Ge", "Ge", "Ge", "Ge", "Ge", "Zr", "Zr", "Zr", "Zr", "Zr", "Zr", "Zr", "Zr", "Ge", "Ge", "Zr", "Zr", "Ge", "Ge", "Zr", "Zr", "Zr", "Zr", "Zr", "Zr", "Zr", "Zr", "Zr", "Zr", "Ge", "Ge", "Ge", "Ge"], "cartesian_positions_angstrom": [[-8.526, 10.81, -14.988], [-2.905, 9.207, -14.957], [3.101, 3.196, -14.906], [-2.49, 4.808, -14.879], [-5.709, 9.994, -14.66], [-7.731, 8.01, -14.679], [-1.687, 1.999, -14.564], [0.314, 3.979, -14.494], [-6.963, 13.243, -14.032], [-0.951, 7.279, -13.93], [-10.515, 12.788, -13.935], [-4.49, 6.771, -13.924], [-5.399, 11.671, -12.434], [0.673, 5.698, -12.352], [-6.106, 8.35, -12.358], [-8.07, 10.338, -12.264], [-3.416, 9.677, -12.224], [-0.052, 2.318, -12.155], [-2.081, 4.304, -12.07], [2.638, 3.628, -12.105], [-10.789, 10.945, -11.786], [-8.663, 12.97, -11.782], [-2.696, 7.025, -11.697], [-4.71, 5.038, -11.662], [-5.345, 9.974, -10.027], [1.75, 1.908, -9.962], [0.963, 5.978, -9.898], [-9.227, 9.969, -9.79], [-2.444, 10.024, -9.695], [-1.479, 6.169, -9.561], [2.014, 4.038, -8.686], [-2.108, 3.959, -8.667], [-5.988, 11.978, -8.579], [-5.984, 8.072, -8.479], [-10.043, 11.983, -8.483], [-2.05, 8.095, -8.242], [-0.028, 3.941, -7.228], [-4.029, 12.061, -7.095], [-7.988, 12.078, -7.111], [3.987, 4.024, -7.105], [-3.978, 4.035, -7.026], [-4.09, 7.997, -6.962], [-8.023, 10.058, -5.678], [-8.024, 14.057, -5.678], [-4.002, 6.0, -5.599], [-4.014, 10.06, -5.646], [-0.013, 2.015, -5.694], [0.006, 5.956, -5.718], [-6.015, 6.015, -4.253], [-6.015, 10.024, -4.253], [-2.005, 2.005, -4.253], [-2.005, 6.015, -4.253], [-10.024, 10.024, -4.253], [-10.024, 14.034, -4.253], [-6.015, 8.019, -2.835], [-6.015, 12.029, -2.835], [-2.005, 4.01, -2.835], [-2.005, 8.019, -2.835], [-10.024, 12.029, -2.835], [2.005, 4.01, -2.835], [-4.01, 4.01, -1.418], [-4.01, 8.019, -1.418], [0.0, 0.0, -1.418], [0.0, 4.01, -1.418], [-8.019, 8.019, -1.418], [-8.019, 12.029, -1.418], [-4.01, 6.015, 0.0], [-4.01, 10.024, 0.0], [0.0, 2.005, 0.0], [0.0, 6.015, 0.0], [-8.019, 10.024, 0.0], [-8.019, 14.034, 0.0], [-2.005, 2.005, 1.418], [-2.005, 6.015, 1.418], [-10.024, 10.024, 1.418], [2.005, 2.005, 1.418], [-6.015, 6.015, 1.418], [-6.015, 10.024, 1.418], [-2.005, 4.01, 2.835], [-2.005, 8.019, 2.835], [-10.024, 12.029, 2.835], [2.005, 4.01, 2.835], [-6.015, 8.019, 2.835], [-6.015, 12.029, 2.835], [0.0, 0.0, 4.253], [0.0, 4.01, 4.253], [-8.019, 8.019, 4.253], [-8.019, 12.029, 4.253], [-4.01, 4.01, 4.253], [-4.01, 8.019, 4.253], [0.043, 1.994, 5.688], [0.029, 6.007, 5.618], [-8.021, 10.012, 5.698], [-7.981, 14.027, 5.659], [-4.011, 6.024, 5.608], [-4.072, 10.038, 5.721], [-1.999, 5.982, 6.96], [-5.987, 6.051, 7.024], [2.006, 5.997, 7.059], [-6.015, 13.999, 7.116], [2.096, 2.043, 7.101], [-6.095, 10.014, 7.23], [-1.885, 7.997, 8.272], [-1.974, 4.033, 8.411], [-10.024, 12.013, 8.468], [1.957, 4.034, 8.554], [-6.056, 7.938, 8.657], [-6.051, 12.048, 8.723], [-3.844, 8.595, 9.534], [0.06, 7.554, 9.746], [-0.012, 0.736, 9.725], [-4.061, 11.039, 9.869], [-0.111, 3.598, 9.97], [-8.16, 11.615, 10.05], [-5.032, 5.421, 11.673], [-9.075, 13.505, 11.717], [-2.998, 7.474, 11.713], [-11.156, 11.36, 11.755], [-6.392, 12.817, 12.072], [-5.681, 8.036, 12.052], [-7.722, 10.116, 12.171], [0.309, 2.016, 12.233], [-0.406, 6.773, 12.292], [-1.656, 4.075, 12.373], [-4.33, 10.836, 12.323], [1.597, 4.786, 12.408], [-3.278, 5.685, 13.914], [-9.299, 11.705, 13.936], [-2.767, 9.213, 13.935], [-8.851, 15.233, 13.98], [-6.048, 10.487, 14.463], [-8.032, 8.479, 14.518], [-2.045, 2.451, 14.658], [-0.017, 4.427, 14.669], [-6.842, 13.271, 14.881], [-5.217, 7.664, 14.863], [-0.829, 7.257, 14.98], [0.769, 1.626, 14.975], [-2.235, 4.648, 16.445], [-8.201, 10.648, 16.369], [-3.86, 10.301, 16.377], [2.179, 4.259, 16.458], [-5.043, 5.456, 16.763], [-11.04, 11.455, 16.758], [-3.04, 7.469, 16.775], [-9.036, 13.453, 16.774], [-6.307, 8.743, 17.351], [-0.314, 2.733, 17.435], [0.26, 6.164, 17.44], [-5.749, 12.189, 17.36], [-4.732, 7.155, 19.08], [-10.754, 13.175, 19.088], [-3.429, 9.855, 19.056], [2.601, 3.836, 19.116], [-1.322, 7.759, 19.1], [-7.327, 13.757, 19.076], [-2.634, 5.046, 19.122], [-8.638, 11.068, 19.04], [-5.746, 12.16, 20.731], [0.27, 6.178, 20.806], [-6.325, 8.735, 20.741], [-0.308, 2.734, 20.802], [-5.022, 5.444, 21.412], [-11.06, 11.475, 21.387], [-3.022, 7.447, 21.423], [-9.047, 13.475, 21.403], [-3.835, 10.25, 21.728], [2.179, 4.281, 21.786], [-8.229, 10.649, 21.697], [-2.2, 4.625, 21.801]]}}], "notes_on_the_results": {"notes": ["in cell 1 the two interfaces together are rich in the semiconductor's anions, as the search could choose among a face's endings and add atoms; a real contact with fewer to draw on could have another barrier", "the search could add or remove atoms at the chemical potentials given, as if from a reservoir, and the interface energy includes what that gained; had the two crystals been their only source, with pure elements left over, the same cells would give 0.57 J/m², or less if those elements reacted in turn", "the calculated gap is 0.2 to 0.4 eV narrower than the measured one"]}, "run_times": ["structure search with the learned potential PET-MAD (170 atoms): 823 s on 16 vCPUs (AMD EPYC).", "r²SCAN relaxation in our DFT code (170 atoms): 286 s on 16 vCPUs (AMD EPYC).", "r²SCAN single point in our DFT code (170 atoms): 1,097 s on 60 vCPUs (Intel Xeon)."]}